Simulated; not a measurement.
{"formula": "Ge4Se3S", "space_group": "Pmn2_1", "property": "surface energy and band edges", "of": {"face": "(1 0 0)", "terminations": ["Ge2Se2, with Ge2SeS at 2.81 Å beneath it as cut", "Ge2SeS, with Ge2Se2 at 2.81 Å beneath it as cut"]}, "method": {"name": "r²SCAN on a slab, with HSE06 for the band edges that are marked so", "program": "dft", "known_error": "In our tests on ten faces, ionisation energies were on average 0.4 eV off in HSE06 and 0.8 in r²SCAN, and up to 1.1 and 1.7 too low (MgO), and seven faces' affinities 0.3 and 0.4 eV off on average, and up to 0.9 and 1.2; the surface energy is untested."}, "notes": ["The cut breaks 9.1 Ge–Se (2.84 to 2.85 Å) and 3.0 Ge–S (2.84 Å) bonds per nm², for the two new faces together.", "The slab's two sides differ, so its energy and stress are their means, and any pair of numbers is in the order of the terminations.", "The slab is bare and stoichiometric. A learned potential (PET-OMat) chose its cut and starting positions, from which r²SCAN relaxed it, with its middle held. A reconstruction may have been missed."], "caution": "Some of these results are doubtful; see the notes after them.", "structure": {"cell": {"a": 11.241, "b": 5.733, "c": 5.728}, "sites": [["Ge", "2a", 0, 0.2075, 0], ["Ge", "2a", 0, 0.7789, 0.5245], ["Ge", "4b", 0.2488, 0.7232, 0.0049], ["Se", "2a", 0, 0.2253, 0.4562], ["Se", "4b", 0.2499, 0.2704, 0.9542], ["S", "2a", 0, 0.7882, 0.9498]], "relaxed_in": "r²SCAN", "starting_structure": "a calculated one from the Alexandria database", "slab": {"atoms": 32, "thickness_A": 22.5, "surface_cell": {"a": 5.73, "b": 5.73, "gamma": 90.0}}}, "values": {"mean_surface_energy_J_per_m2": 0.094, "ionisation_energy_eV": [4.64, 4.57], "electron_affinity_eV": [3.67, 3.6], "ionisation_energy_hse06_eV": [4.75, 4.67], "electron_affinity_hse06_eV": [3.58, 3.5], "mean_tensile_surface_stress_averaged_over_directions_N_per_m": 0.2, "outer_atoms_move_out_from_slab_middle_A": [{"Ge": -0.07, "Se": 0.03}, {"Ge": -0.03, "Se": 0.03, "S": -0.11}]}, "ground_state": {"method": "r²SCAN", "program": "dft", "energy_above_hull_meV_per_atom": 94, "magnetic_order": "none"}, "notes_on_the_results": {"notes": ["The final run leaves forces of up to 0.24 eV/Å, so the slab isn't fully relaxed.", "The face is weakly bound and r²SCAN lacks long-range dispersion forces, so its surface energy may be too low.", "The surface stress isn't converged with thickness: a thinner slab gives -0.5 N/m.", "The remaining notes are on the crystal's structure and ground state.", "At its size, the gap in r²SCAN is typically 20 to 40% too narrow, by our tests, and can be under half the real one."]}, "run_times": {"this_property": ["The learned potential PET-OMat, first guess at the structure, which DFT may not use (16 atoms): 7 s on 4 vCPUs (AMD EPYC).", "The learned potential PET-OMat, screening and relaxations of candidate slabs, 3 runs (at most 128 atoms): from 48 s (1 face) to 5.5 min (12 faces) on 16 vCPUs, summing to 7.1 min.", "r²SCAN single point, 14 runs: from 15 s (16 atoms, 16 k-points, cell with vacuum) to 2.3 min (32 atoms, 16 k-points, cell with vacuum) on 4 vCPUs, summing to 8.6 min.", "r²SCAN single point, 5 runs (8 k-points, cell with vacuum): from 11 s (32 atoms) to 26 s (48 atoms) on 16 vCPUs (AMD EPYC), summing to 98 s.", "r²SCAN relaxation in a fixed cell, 2 runs (9 k-points, cell with vacuum): 48 s (16 atoms, 5 steps) and 90 s (32 atoms, 6 steps) on 4 vCPUs (Intel Xeon).", "r²SCAN relaxation in a fixed cell, 8 runs (6 k-points, cell with vacuum): from 16 s (32 atoms, 7 steps) to 53 s (48 atoms, 7 steps) on 16 vCPUs, summing to 4.3 min.", "r²SCAN single point with band energies, 3 runs: from 8 s (16 atoms, 18 k-points, bands at 1 k-point) to 2.5 min (32 atoms, 16 k-points, bands at 38 k-points, cell with vacuum) on 4 vCPUs (AMD EPYC), summing to 3.0 min.", "r²SCAN single point with band energies, 4 runs (48 atoms, 8 k-points, bands at 18 k-points, cell with vacuum): 52 s to 2.0 min each on 16 vCPUs, summing to 5.8 min.", "HSE06 single point with band energies (16 atoms, 75 k-points, bands at 5 k-points): 55 s on 16 vCPUs (AMD EPYC).", "HSE06 single point, 5 runs (cell with vacuum): from 25 s (16 atoms, 9 k-points) to 1.7 min (32 atoms, 3 k-points) on 16 vCPUs (AMD EPYC), summing to 4.9 min.", "Together these used 7.5 vCPU-hours.", "These runs were for 5 cuts of its faces together."]}}